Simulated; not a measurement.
{"subject": "A step of wet etching: the Ta–O bond of TaO(OH)₂–OTaO(OH)₂, attacked in water by F⁻, with 4 further water molecules", "context": "The cluster is a free molecule that stands for one site of Ta₂O₅, with no lattice to hold it. A metal starts with at most four neighbours here, fewer than it has in many solids, and so may react far more easily than its film. Its levels include its uptake of water, which is taken to be fast, so they aren't like for like with a nonmetal's. It can take up only the case's own few waters, which it shares with any second metal, so it may still have too few. The etchant is met in ammonium fluoride and buffered HF. Clusters and etchants are crossed systematically, so this needn't be a workable etch, and one step's rate isn't a film's etch rate.", "cluster_smiles": "[O]=[Ta]([OH])([OH])[O:2][Ta:1](=[O])([OH])[OH]", "etchant_smiles": "[F-:3]", "numbered_atoms": "1 is the centre, 2 leaves it, and 3 or an atom like it attacks. Protons on N, O, S and halogens are free to move, so the names are of the starting forms.", "total_charge": -1, "method": {"search": "A learned potential (OrbMol-v2), with a correction for the solvent that we fitted to DFT, searched at random for the complexes, intermediates and saddles, with protons passing directly or by way of the other molecules. It kept only paths on which the named etchant breaks the named bond, though a water may bind the centre too, and which leave the cluster's other bonds whole. So an attack by another of the molecules, on another bond or on a capping group may be faster. It also left out structures with a further bridge to a metal, which can be much lower. Most of that search ran on a quicker network that we taught to copy the potential, which then refined the lowest. A second search tried more of the waters on each metal, and other ways of sharing them and their protons, at the minima and saddles of the likelier paths, and a third did so again at those that then seemed to decide the barrier. DFT converged those that seemed clearly lower, and ωB97M-V chose among them. B3LYP-D4 binds each of a metal's ligands about 10 kJ/mol more weakly than ωB97M-V. That, and its liking for H₃O⁺, were then allowed for in choosing those forms, the paths and the side wells. All structures are closed shells, so no path by way of radicals, or of the solid's own electrons and holes, was searched.", "structures_and_vibrations": "B3LYP-D4 in PySCF, in a C-PCM continuum of water with SMD's radii (but at least 2 Å for metals), then converged the lowest candidates, followed each saddle downhill to both its ends by relaxations in short steps, and gave the vibrations, by differences of its forces. Its basis is def2-SVP on H to F, and def2-TZVP on heavier atoms without the main groups' f functions, with diffuse functions on N, chalcogens and halogens. Every structure, vibration and energy here is from DFT or beyond. ", "energies": "Final energies are single points by PySCF, in the def2-TZVPD basis with density fitting, in SMD's continuum of water at 25 °C, with SMD18's radii for Br and I and at least 2 Å for each metal. Elements past Kr have def2's scalar-relativistic core potentials, and there is no other relativity, no spin–orbit coupling and no counterpoise correction. The second continuum is C-PCM, with 1.2 times the van der Waals radii (1.32 Å for H, and at least 2.4 Å for metals) and no surface tensions. The values in a vacuum are on the same structures. There most ions with two or more negative charges don't bind their last electrons, which only the basis holds in. CCSD(T) is a composite estimate of its basis limit in a vacuum, with ωB97M-V's solvation energy added: Hartree–Fock in quadruple zeta, MP2's correlation extrapolated from triple and quadruple zeta (both by PySCF), and Psi4's DLPNO-CCSD(T) less its local MP2 in triple zeta, with its normal cut-offs, but for a tight one on pairs and looser ones on triples. The bases are jun-cc-pV(n+d)Z for H, B to F and Al to Cl, cc-pwCVnZ for the d block, and aug-cc-pwCVnZ less its highest diffuse shell for the heavier p block, with core potentials from Cu on. The d block's outer cores and the heavier p block's d shells are correlated, and other cores are frozen. On 14 small reactions of ours, the local approximation was 0.014 eV (0.6% of their mean size) from canonical CCSD(T) on average, and at most 0.04 eV (3%), and bound every complex a little too weakly.", "charges_and_bond_orders": "Charges, Wiberg's bond orders (both in intrinsic atomic orbitals) and frontier levels are ωB97M-V's in SMD. Atoms are numbered by their lines in that point's own structure, and angles are in degrees.", "free_energies": "A free energy adds to each method's energy the zero-point and thermal terms of a rigid rotor and harmonic oscillator, with Grimme's free-rotor entropy for soft modes, at 1 mol/L. Each state is the lowest arrangement that was found for it, with no symmetry number or entropy of conformers, so values are for one bond. Changes of conformer and of hydrogen bonds, the moves of protons away from an intermediate's centre or within the reactants' and products' complexes, and a metal's uptake of water are all taken to be fast.", "barriers_and_rates": "The barrier is the largest rise in free energy along the path, from the separate reactants, their complex, or any intermediate that is reached before that rise's top. B3LYP-D4, with estimated thermal terms, judges which minima off the path are so reached. But where such a minimum seemed deep enough to raise the barrier, and its way in lay within about 30 kJ/mol of that top, ωB97M-V at 25 °C settles it for all methods. Every method's barrier is along the path that is lowest by ωB97M-V, which needn't be its own lowest. Rates are Eyring's, with no tunnelling or recrossing. The continuum is that of pure water at 25 °C at every temperature, which is a rough stand-in for a hot or concentrated bath, and its own entropy is counted in the energy. Bringing molecules together costs a gas's entropy here, so a barrier from the separate reactants probably grows too fast with temperature, by roughly 15 kJ/mol in 100 K, and these rates give no reliable activation energy."}, "known_errors": "These calculations missed their check against measurements, in every method. On 31 measured rates of molecules in water, ωB97M-V's barriers are 13 kJ/mol (17%) off on average, which is over a hundredfold in rate. It orders 49 of 53 clearly different pairs of molecules' rates rightly, but its differences are about as far off as the measured ones are large. Against 19 etch rates of Si, Ge and their compounds, each taken as one site's barrier, it's 27 kJ/mol (30%) off, and orders only 16 of 21 clear pairs rightly, so it doesn't predict selectivities. Its 22 activation energies are 30 kJ/mol (51%) too low on average. No molecule tested an oxidation, fluoride's attack on Si, or any bond of Si or Ge but Si–O, and nothing tested HfO₂, ZrO₂, a low-k film or any III–V compound but AlN. For metals, ωB97M-V's barriers are 15 kJ/mol (29%) too low on average for eight exchanges on dissolved Al and Ga. Against nine etch rates of metals' oxides they are 44 (54%) too low, and order only 8 of 14 clear pairs rightly. In our own tests, three new searches in place of the one, with an earlier and less thorough way of following them up, moved 102 barriers by 4 kJ/mol (6%) on average, 13 of them by over 10, and by at most 26. Converging and vibrating the structures again in a triple-zeta basis on every atom moved 21 smaller cases' barriers by 1.2 kJ/mol (1.4%) on average, and by at most 4. The forces leave out the grid's response. Adding it, on a finer grid, moved 34 structures' free energies by 0.3 kJ/mol on average (0.4% of a typical barrier), and by at most 3.", "separate_reactants": {"about": "The zero of every level is the cluster alone at 1 mol/L, and the etchant together with its waters at 1 mol/L, each in the continuum. Its metal has taken up no more water there, so the other levels include any that it then binds. The etchant's waters are arranged as in a further search, for forms with fewer hydrogen bonds, whose softer vibrations lower the free energy. ", "cluster": {"centre": "Ta6", "centre's_charge": 2.02, "centre's_neighbours": [{"atoms": "Ta6–O5", "group": "O(Ta), which leaves", "length_ang": 1.925, "bond_order": 0.86, "charge": -0.82, "hydrogen_bonds_accepted": 0}, {"atoms": "Ta6–O7", "group": "O", "length_ang": 1.758, "bond_order": 1.72, "charge": -0.82, "hydrogen_bonds_accepted": 0, "angle_from_the_leaving_atom": 108}, {"atoms": "Ta6–O8", "group": "OH", "length_ang": 1.923, "bond_order": 0.92, "charge": -0.82, "hydrogen_bonds_accepted": 0, "angle_from_the_leaving_atom": 110}, {"atoms": "Ta6–O9", "group": "OH", "length_ang": 1.923, "bond_order": 0.91, "charge": -0.82, "hydrogen_bonds_accepted": 0, "angle_from_the_leaving_atom": 110}], "highest_filled_eV": -11.182, "lowest_empty_eV": 0.544}, "etchant_with_its_waters": {"molecules": "F⁻ + 4 H₂O", "highest_filled_eV": -11.175, "imaginary_modes_counted_as_real_per_cm": ["52i", "10i"]}}, "mechanism": "binding first: the metal takes a new group, beside its waters or in place of one, and the bond breaks afterwards", "lowest_path_found": [{"point": "the reactants' complex", "molecules": "Ta₂H₁₂O₁₁ + F⁻", "free_energy_at_25_C_kJ_per_mol": {"ωB97M-V": -75.3, "PBE0-D3(BJ)": -52.7, "r²SCAN-D4": -77.9, "LC-ωPBE-D3(BJ)": -71.9, "ωB97M-V in C-PCM": -135.4}, "energy_without_thermal_terms_by_ωB97M-V_kJ_per_mol": -171.3, "centre": "Ta6", "centre's_charge": 1.89, "centre's_neighbours": [{"atoms": "Ta6–O5", "group": "O(Ta), which leaves", "length_ang": 1.969, "bond_order": 0.74, "charge": -0.82, "hydrogen_bonds_accepted": 0}, {"atoms": "Ta6–O7", "group": "OH", "length_ang": 2.005, "bond_order": 0.71, "charge": -0.84, "hydrogen_bonds_accepted": 1, "angle_from_the_leaving_atom": 91}, {"atoms": "Ta6–O8", "group": "O", "length_ang": 1.777, "bond_order": 1.67, "charge": -0.83, "hydrogen_bonds_accepted": 0, "angle_from_the_leaving_atom": 103}, {"atoms": "Ta6–O9", "group": "OH", "length_ang": 1.986, "bond_order": 0.78, "charge": -0.87, "hydrogen_bonds_accepted": 0, "angle_from_the_leaving_atom": 156}, {"atoms": "Ta6–O13", "group": "OH₂", "length_ang": 2.184, "bond_order": 0.39, "charge": -0.74, "hydrogen_bonds_accepted": 0, "angle_from_the_leaving_atom": 79}, {"atoms": "Ta6–O14", "group": "OH₂", "length_ang": 2.389, "bond_order": 0.22, "charge": -0.77, "hydrogen_bonds_accepted": 0, "angle_from_the_leaving_atom": 81}]}, {"point": "saddle 1", "what": "Between the two ends of its descents, Ta6–F10 forms.", "unstable_mode_per_cm": "71i", "that_mode_mostly_changes": ["Ta6–F10"], "free_energy_at_25_C_kJ_per_mol": {"ωB97M-V": -47.3, "PBE0-D3(BJ)": -31.8, "r²SCAN-D4": -55.1, "LC-ωPBE-D3(BJ)": -43.0, "ωB97M-V in C-PCM": -101.8}, "energy_without_thermal_terms_by_ωB97M-V_kJ_per_mol": -152.2, "centre": "Ta6", "centre's_charge": 1.91, "centre's_neighbours": [{"atoms": "Ta6–O5", "group": "O(Ta), which leaves", "length_ang": 1.958, "bond_order": 0.77, "charge": -0.83, "hydrogen_bonds_accepted": 0}, {"atoms": "Ta6–O7", "group": "O", "length_ang": 1.771, "bond_order": 1.69, "charge": -0.82, "hydrogen_bonds_accepted": 0, "angle_from_the_leaving_atom": 112}, {"atoms": "Ta6–O8", "group": "OH", "length_ang": 1.966, "bond_order": 0.81, "charge": -0.89, "hydrogen_bonds_accepted": 0, "angle_from_the_leaving_atom": 136}, {"atoms": "Ta6–O9", "group": "OH", "length_ang": 1.954, "bond_order": 0.86, "charge": -0.86, "hydrogen_bonds_accepted": 0, "angle_from_the_leaving_atom": 93}, {"atoms": "Ta6–F10", "group": "F", "length_ang": 3.112, "bond_order": 0.04, "charge": -0.69, "hydrogen_bonds_accepted": 3, "angle_from_the_leaving_atom": 82}, {"atoms": "Ta6–O12", "group": "OH₂", "length_ang": 2.241, "bond_order": 0.33, "charge": -0.73, "hydrogen_bonds_accepted": 0, "angle_from_the_leaving_atom": 78}]}, {"point": "intermediate 1", "what": "an intermediate with the bond whole, and a new group other than water on the metal", "molecules": "Ta₂H₁₀O₁₀F⁻ + H₂O", "free_energy_at_25_C_kJ_per_mol": {"ωB97M-V": -111.7, "PBE0-D3(BJ)": -86.0, "r²SCAN-D4": -111.2, "LC-ωPBE-D3(BJ)": -106.3, "ωB97M-V in C-PCM": -176.7}, "energy_without_thermal_terms_by_ωB97M-V_kJ_per_mol": -210.1, "centre": "Ta6", "centre's_charge": 2.0, "centre's_neighbours": [{"atoms": "Ta6–O5", "group": "O(Ta), which leaves", "length_ang": 1.877, "bond_order": 1.07, "charge": -0.81, "hydrogen_bonds_accepted": 0}, {"atoms": "Ta6–O7", "group": "OH", "length_ang": 1.92, "bond_order": 0.95, "charge": -0.82, "hydrogen_bonds_accepted": 0, "angle_from_the_leaving_atom": 96}, {"atoms": "Ta6–O8", "group": "OH", "length_ang": 2.012, "bond_order": 0.69, "charge": -0.83, "hydrogen_bonds_accepted": 1, "angle_from_the_leaving_atom": 91}, {"atoms": "Ta6–O9", "group": "OH", "length_ang": 1.963, "bond_order": 0.83, "charge": -0.84, "hydrogen_bonds_accepted": 0, "angle_from_the_leaving_atom": 97}, {"atoms": "Ta6–F10", "group": "F", "length_ang": 1.999, "bond_order": 0.56, "charge": -0.62, "hydrogen_bonds_accepted": 0, "angle_from_the_leaving_atom": 166}, {"atoms": "Ta6–O13", "group": "OH₂", "length_ang": 2.291, "bond_order": 0.29, "charge": -0.75, "hydrogen_bonds_accepted": 0, "angle_from_the_leaving_atom": 83}]}, {"point": "saddle 2", "what": "Between the two ends of its descents, H23 moves from O13 to O5 and H24 moves from O1 to O13.", "unstable_mode_per_cm": "764i", "that_mode_mostly_changes": ["O5–H23", "O13–H23"], "free_energy_at_25_C_kJ_per_mol": {"ωB97M-V": -57.6, "PBE0-D3(BJ)": -33.6, "r²SCAN-D4": -68.1, "LC-ωPBE-D3(BJ)": -57.5, "ωB97M-V in C-PCM": -120.6}, "energy_without_thermal_terms_by_ωB97M-V_kJ_per_mol": -144.8, "centre": "Ta6", "centre's_charge": 2.01, "centre's_neighbours": [{"atoms": "Ta6–O5", "group": "O(Ta), which leaves", "length_ang": 2.041, "bond_order": 0.61, "charge": -0.86, "hydrogen_bonds_accepted": 1}, {"atoms": "Ta6–O7", "group": "OH", "length_ang": 1.991, "bond_order": 0.77, "charge": -0.87, "hydrogen_bonds_accepted": 0, "angle_from_the_leaving_atom": 178}, {"atoms": "Ta6–O8", "group": "OH", "length_ang": 2.01, "bond_order": 0.71, "charge": -0.84, "hydrogen_bonds_accepted": 1, "angle_from_the_leaving_atom": 90}, {"atoms": "Ta6–O9", "group": "OH", "length_ang": 1.972, "bond_order": 0.82, "charge": -0.85, "hydrogen_bonds_accepted": 0, "angle_from_the_leaving_atom": 92}, {"atoms": "Ta6–F10", "group": "F", "length_ang": 2.007, "bond_order": 0.55, "charge": -0.62, "hydrogen_bonds_accepted": 0, "angle_from_the_leaving_atom": 86}, {"atoms": "Ta6–O12", "group": "OH", "length_ang": 1.939, "bond_order": 0.91, "charge": -0.84, "hydrogen_bonds_accepted": 0, "angle_from_the_leaving_atom": 87}], "other_changing_bonds": [{"atoms": "O1–H24", "length_ang": 1.417, "bond_order": 0.26}, {"atoms": "O5–H23", "length_ang": 1.311, "bond_order": 0.32}, {"atoms": "O13–H23", "length_ang": 1.134, "bond_order": 0.5}, {"atoms": "O13–H24", "length_ang": 1.076, "bond_order": 0.57}]}, {"point": "intermediate 2", "what": "an intermediate with the bond whole, and a new group other than water on the metal", "molecules": "Ta₂H₁₀O₁₀F⁻ + H₂O", "free_energy_at_25_C_kJ_per_mol": {"ωB97M-V": -99.1, "PBE0-D3(BJ)": -68.1, "r²SCAN-D4": -97.5, "LC-ωPBE-D3(BJ)": -94.8, "ωB97M-V in C-PCM": -164.4}, "energy_without_thermal_terms_by_ωB97M-V_kJ_per_mol": -195.3, "centre": "Ta6", "centre's_charge": 2.03, "centre's_neighbours": [{"atoms": "Ta6–O5", "group": "OH(Ta), which leaves", "length_ang": 2.146, "bond_order": 0.44, "charge": -0.82, "hydrogen_bonds_accepted": 0}, {"atoms": "Ta6–O7", "group": "OH", "length_ang": 1.947, "bond_order": 0.88, "charge": -0.82, "hydrogen_bonds_accepted": 0, "angle_from_the_leaving_atom": 177}, {"atoms": "Ta6–O8", "group": "OH", "length_ang": 1.997, "bond_order": 0.74, "charge": -0.84, "hydrogen_bonds_accepted": 1, "angle_from_the_leaving_atom": 85}, {"atoms": "Ta6–O9", "group": "OH", "length_ang": 1.988, "bond_order": 0.77, "charge": -0.83, "hydrogen_bonds_accepted": 1, "angle_from_the_leaving_atom": 87}, {"atoms": "Ta6–F10", "group": "F", "length_ang": 1.998, "bond_order": 0.57, "charge": -0.61, "hydrogen_bonds_accepted": 0, "angle_from_the_leaving_atom": 84}, {"atoms": "Ta6–O11", "group": "OH", "length_ang": 1.911, "bond_order": 0.99, "charge": -0.82, "hydrogen_bonds_accepted": 0, "angle_from_the_leaving_atom": 86}]}, {"point": "saddle 3", "what": "Between the two ends of its descents, Ta6–O5 breaks.", "unstable_mode_per_cm": "75i", "that_mode_mostly_changes": ["O5–Ta6"], "free_energy_at_25_C_kJ_per_mol": {"ωB97M-V": -52.9, "PBE0-D3(BJ)": -32.5, "r²SCAN-D4": -55.9, "LC-ωPBE-D3(BJ)": -47.4, "ωB97M-V in C-PCM": -105.3}, "energy_without_thermal_terms_by_ωB97M-V_kJ_per_mol": -148.5, "centre": "Ta6", "centre's_charge": 1.97, "centre's_neighbours": [{"atoms": "Ta6–O5", "group": "OH(Ta), which leaves", "length_ang": 3.193, "bond_order": 0.04, "charge": -0.83, "hydrogen_bonds_accepted": 1}, {"atoms": "Ta6–O7", "group": "O", "length_ang": 1.768, "bond_order": 1.69, "charge": -0.82, "hydrogen_bonds_accepted": 0, "angle_from_the_leaving_atom": 167}, {"atoms": "Ta6–O8", "group": "OH", "length_ang": 2.002, "bond_order": 0.71, "charge": -0.85, "hydrogen_bonds_accepted": 1, "angle_from_the_leaving_atom": 82}, {"atoms": "Ta6–F10", "group": "F", "length_ang": 2.012, "bond_order": 0.53, "charge": -0.59, "hydrogen_bonds_accepted": 1, "angle_from_the_leaving_atom": 81}, {"atoms": "Ta6–O11", "group": "OH", "length_ang": 1.956, "bond_order": 0.85, "charge": -0.86, "hydrogen_bonds_accepted": 0, "angle_from_the_leaving_atom": 59}, {"atoms": "Ta6–O12", "group": "OH", "length_ang": 2.033, "bond_order": 0.63, "charge": -0.86, "hydrogen_bonds_accepted": 1, "angle_from_the_leaving_atom": 81}]}, {"point": "the products' complex", "molecules": "TaH₇O₆ + TaH₅O₅F⁻", "free_energy_at_25_C_kJ_per_mol": {"ωB97M-V": -85.0, "PBE0-D3(BJ)": -57.4, "r²SCAN-D4": -86.8, "LC-ωPBE-D3(BJ)": -83.1, "ωB97M-V in C-PCM": -154.7}, "energy_without_thermal_terms_by_ωB97M-V_kJ_per_mol": -170.6, "centre": "Ta6", "centre's_charge": 2.0, "centre's_neighbours": [{"atoms": "Ta6–O5", "group": "OH₂(Ta), which leaves", "length_ang": 4.081, "bond_order": 0, "charge": -0.73, "hydrogen_bonds_accepted": 0}, {"atoms": "Ta6–O7", "group": "OH", "length_ang": 2.0, "bond_order": 0.75, "charge": -0.89, "hydrogen_bonds_accepted": 0}, {"atoms": "Ta6–O8", "group": "OH", "length_ang": 2.03, "bond_order": 0.65, "charge": -0.85, "hydrogen_bonds_accepted": 1}, {"atoms": "Ta6–O9", "group": "OH", "length_ang": 1.966, "bond_order": 0.83, "charge": -0.85, "hydrogen_bonds_accepted": 0}, {"atoms": "Ta6–F10", "group": "F", "length_ang": 2.0, "bond_order": 0.56, "charge": -0.62, "hydrogen_bonds_accepted": 0}, {"atoms": "Ta6–O11", "group": "OH", "length_ang": 1.896, "bond_order": 1.02, "charge": -0.8, "hydrogen_bonds_accepted": 0}, {"atoms": "Ta6–O13", "group": "OH", "length_ang": 2.059, "bond_order": 0.6, "charge": -0.84, "hydrogen_bonds_accepted": 1}]}], "barrier": {"at_25_C_kJ_per_mol": {"ωB97M-V": 58.7, "PBE0-D3(BJ)": 53.5, "r²SCAN-D4": 55.4, "LC-ωPBE-D3(BJ)": 58.9, "ωB97M-V in C-PCM": 71.4}, "range_over_the_methods_kJ_per_mol": 17.9, "that_range_as_percent_of_ωB97M-V's_barrier": 30, "by_ωB97M-V_it_runs": "from intermediate 1 to saddle 3", "its_parts_by_ωB97M-V_kJ_per_mol": {"energy_in_a_vacuum": 78.3, "the_continuum": -16.7, "zero_point_energy": -3.0, "thermal_enthalpy": -1.2, "minus_T_times_entropy": 1.4}, "the_same_rise_by_the_structures'_B3LYP-D4_kJ_per_mol": 55.4}, "rates": [{"celsius": 25, "barrier_by_ωB97M-V_kJ_per_mol": 58.7, "log10_of_the_rate_per_second_with_1_mol_per_L_of_etchant": {"ωB97M-V": 2.5, "PBE0-D3(BJ)": 3.4, "r²SCAN-D4": 3.1, "LC-ωPBE-D3(BJ)": 2.5, "ωB97M-V in C-PCM": 0.3}}, {"celsius": 80, "barrier_by_ωB97M-V_kJ_per_mol": 59.2, "log10_of_the_rate_per_second_with_1_mol_per_L_of_etchant": {"ωB97M-V": 4.1, "PBE0-D3(BJ)": 4.9, "r²SCAN-D4": 4.6, "LC-ωPBE-D3(BJ)": 4.1, "ωB97M-V in C-PCM": 2.2}}], "net_reaction": {"about": "That bond's reaction with the neutral reagent, between separate molecules in the continuum with no explicit water, each at 1 mol/L but for water, which is pure. Against eight measured equilibria, ωB97M-V's net reactions are 28 kJ/mol (109%) too favourable for the four in which HF replaces a borate's OH, and 6 (47%) off on average for the rest. Against the NBS tables (Wagman et al., J. Phys. Chem. Ref. Data 11, Suppl. 2, 1982), ωB97M-V in SMD hydrates a lone HF 14 kJ/mol (43%) too weakly, and a water 4 kJ/mol (16%) too strongly, which by itself makes the side with HF too high.", "smiles": "F + [O]=[Ta]([OH])([OH])[O][Ta](=[O])([OH])[OH] >> [O]=[Ta]([OH])([OH])[F] + [O]=[Ta]([OH])([OH])[OH]", "free_energy_at_25_C_kJ_per_mol": {"ωB97M-V": -27.2, "PBE0-D3(BJ)": -24.6, "r²SCAN-D4": -29.8, "LC-ωPBE-D3(BJ)": -27.6, "CCSD(T)": -17.4, "ωB97M-V in C-PCM": -20.1}, "energy_without_thermal_terms_by_ωB97M-V_kJ_per_mol": -15.5}, "other_saddles_or_held_points": {"about": "These are the structures' own B3LYP-D4 energies, with no thermal terms, above the reactants' complex. None is on the paths above.", "list": [{"between": ["the products' complex", "an intermediate with the bond whole, and a new group other than water on the metal"], "is_a_saddle": true, "energy_kJ_per_mol": 24.0, "changing_bonds_ang": ["O–Ta 3.06"]}, {"between": ["intermediate 2", "an intermediate with the bond whole, and a new group other than water on the metal"], "is_a_saddle": true, "energy_kJ_per_mol": 34.9, "changing_bonds_ang": ["O–H 1.23", "O–H 1.20"]}, {"between": ["the products' complex", "intermediate 1"], "is_a_saddle": true, "energy_kJ_per_mol": 39.9, "changing_bonds_ang": ["O–Ta 3.19"]}, {"between": ["the reactants' complex", "intermediate 2"], "is_a_saddle": true, "energy_kJ_per_mol": 59.5, "changing_bonds_ang": ["Ta–F 3.18", "F–H 1.01", "O–H 1.42"]}]}, "starts_in_the_search": 9870, "series": ["MO(OH)₂–OMO(OH)₂, in which what changes is the element M", "TaO(OH)₂–OTaO(OH)₂ with each etchant"], "structures_ang": {"the separate cluster": ["O -0.142 1.440 -2.378", "Ta -0.532 1.682 -0.681", "O -2.404 2.093 -0.513", "O 0.510 3.146 0.005", "O -0.118 0.062 0.274", "Ta 0.558 -1.716 0.570", "O 1.246 -2.305 -0.937", "O -0.866 -2.887 1.118", "O 1.922 -1.690 1.924", "H -3.028 2.115 -1.255", "H 1.171 3.635 -0.509", "H -1.169 -3.655 0.610", "H 2.852 -1.922 1.772"], "the reactants' complex": ["O 1.998 -1.244 1.830", "Ta 0.715 -1.674 0.486", "O 0.127 -3.493 1.074", "O 1.929 -2.604 -0.749", "O 0.814 0.038 -0.369", "Ta 0.053 1.664 -1.180", "O -1.346 0.568 -2.109", "O 1.150 1.965 -2.544", "O -0.868 3.423 -1.184", "F 2.377 1.247 2.138", "O -0.831 -1.951 -1.227", "O -0.915 -1.014 1.496", "O 1.261 2.534 0.418", "O -1.477 1.374 0.632", "H -0.679 -3.665 1.581", "H 1.691 -3.377 -1.279", "H -1.337 0.578 -3.077", "H -1.461 3.671 -0.460", "H -1.113 -1.067 -1.596", "H -1.645 -2.420 -0.982", "H -1.645 -1.591 1.756", "H 2.191 -0.260 1.990", "H 1.744 1.972 1.179", "H 1.046 3.415 0.755", "H -2.415 1.462 0.404", "H -1.364 0.450 1.019"], "saddle 1": ["O 1.407 1.116 1.747", "Ta -0.357 1.492 1.032", "O -1.185 1.821 2.776", "O -0.156 3.396 0.682", "O 0.106 0.943 -0.759", "Ta 0.178 -0.397 -2.184", "O -0.156 0.314 -3.771", "O -0.070 -2.343 -2.319", "O 2.132 -0.400 -2.206", "F 0.736 -2.305 0.211", "O -0.641 -0.707 1.518", "O -1.978 -0.495 -1.580", "O 2.844 -0.865 0.482", "O -2.270 1.201 0.319", "H -2.088 1.727 3.107", "H 0.252 3.702 -0.143", "H 3.598 -1.337 0.865", "H 2.581 -0.554 -1.346", "H -1.564 -0.987 1.421", "H -0.083 -1.383 0.985", "H -2.333 -1.373 -1.374", "H 0.156 -2.709 -1.433", "H 2.093 -1.524 0.428", "H 2.005 0.417 1.389", "H -2.215 0.134 -0.809", "H -2.991 1.116 0.959"], "intermediate 1": ["O 2.387 -1.904 1.418", "Ta 0.716 -1.626 0.872", "O 0.032 -3.466 1.203", "O 0.827 -2.072 -1.142", "O 0.855 0.251 0.140", "Ta 0.347 1.623 -1.036", "O -0.014 2.938 0.316", "O -1.522 0.887 -1.143", "O 2.156 2.199 -1.538", "F -0.260 2.719 -2.594", "O -1.608 -1.314 0.281", "O -0.066 -0.838 2.571", "O 0.665 0.011 -2.633", "O -0.762 1.795 2.650", "H -0.875 -3.680 0.941", "H 0.546 -2.950 -1.434", "H -2.075 1.025 -1.925", "H 2.398 2.575 -2.395", "H -1.692 -0.488 -0.281", "H -2.177 -1.169 1.052", "H 0.461 -0.977 3.371", "H -0.531 0.828 2.601", "H 0.733 -0.884 -2.141", "H 1.491 0.110 -3.131", "H -1.723 1.817 2.774", "H -0.309 2.593 1.204"], "saddle 2": ["O 1.330 -1.947 1.411", "Ta 0.833 -1.449 -0.600", "O 1.118 -3.271 -1.305", "O 2.764 -1.076 -0.659", "O 0.254 0.344 0.161", "Ta -1.209 1.716 -0.217", "O -2.622 3.045 -0.667", "O -0.736 1.706 -2.170", "O -1.481 2.051 1.707", "F 0.238 3.102 -0.078", "O 0.491 -0.702 -2.360", "O -2.438 0.223 -0.341", "O 1.349 0.329 2.319", "O -1.035 -2.048 -0.130", "H 0.412 -3.916 -1.452", "H 3.386 -1.388 0.013", "H 2.228 0.742 2.276", "H -1.330 -2.967 -0.184", "H 0.079 0.196 -2.438", "H -1.092 2.798 2.183", "H -2.081 -0.698 -0.249", "H -0.216 2.422 -2.561", "H 0.824 0.508 1.330", "H 1.467 -0.719 2.103", "H -3.151 3.425 0.049", "H 0.617 -2.427 1.858"], "intermediate 2": ["O -0.415 0.143 2.206", "Ta -0.902 1.637 0.893", "O -1.601 2.694 2.398", "O -1.472 3.067 -0.339", "O -0.064 0.442 -0.726", "Ta 1.644 -0.841 -0.928", "O 3.166 -2.026 -1.192", "O 0.324 -2.197 -1.567", "O 2.766 0.759 -0.563", "F 1.629 -0.187 -2.816", "O 1.403 -1.239 0.925", "O -2.486 0.567 0.449", "O -2.129 -2.104 -0.264", "O 0.952 2.211 0.981", "H -1.520 2.342 3.296", "H -2.359 3.133 -0.718", "H -1.246 -2.160 -0.706", "H 3.058 1.339 -1.282", "H -2.431 -0.388 0.212", "H 0.722 -0.773 1.500", "H -1.134 -0.438 2.493", "H 0.126 -2.304 -2.508", "H -2.043 -2.658 0.526", "H -0.782 0.133 -1.297", "H 3.096 -2.952 -1.467", "H 1.699 1.799 0.493"], "saddle 3": ["O -2.252 -1.362 0.046", "Ta -1.343 -0.551 1.562", "O -0.326 0.749 2.692", "O -1.275 -2.129 2.701", "O 0.375 -0.858 0.648", "Ta 0.663 -0.394 -2.498", "O 0.917 -0.510 -4.244", "O 2.421 0.374 -1.925", "O 2.701 0.590 0.759", "F -1.285 -0.894 -2.447", "O 1.086 -2.121 -1.684", "O -0.170 1.386 -1.978", "O -1.571 1.295 0.234", "O -2.948 0.125 2.460", "H 0.544 1.076 2.424", "H -0.630 -2.831 2.524", "H 2.671 0.603 -0.233", "H 1.206 -0.349 0.798", "H -3.070 0.916 3.003", "H -1.031 1.328 -0.621", "H -1.371 2.117 0.708", "H 2.828 1.078 -2.451", "H 0.452 2.123 -1.891", "H -2.018 -1.211 -0.893", "H 2.539 1.506 1.030", "H 0.886 -2.055 -0.723"], "the products' complex": ["O -0.858 -3.801 0.190", "Ta -1.257 -1.960 0.733", "O -3.180 -2.325 0.696", "O -0.903 -2.494 2.616", "O 0.934 -1.535 0.820", "Ta 1.063 2.123 -0.987", "O 0.212 3.679 -1.911", "O -0.033 0.927 -2.207", "O 2.191 3.437 -0.057", "F 2.460 1.973 -2.410", "O -0.184 1.863 0.418", "O -1.061 -1.165 -0.984", "O 2.066 0.487 -0.239", "O -1.549 -0.097 1.489", "H -3.806 -1.597 0.826", "H -0.520 -1.899 3.276", "H 1.356 -1.659 1.683", "H 2.795 4.071 -0.469", "H -0.454 3.492 -2.588", "H -0.705 1.124 0.857", "H -0.688 -4.550 0.778", "H 0.210 0.813 -3.137", "H 2.837 0.195 -0.746", "H 1.375 -0.715 0.382", "H -0.642 -0.398 -1.472", "H -1.658 0.014 2.444"]}, "run_times": ["search by a learned potential (OrbMol-v2) plus a model of solvation (26 atoms): 900 s on 32 vCPUs (AMD EPYC).", "convergence of saddles, with the descents to their ends, by B3LYP-D4 in C-PCM water, in PySCF, 15 runs (26 atoms): 388 to 1,627 s each on 16 vCPUs (AMD EPYC, Intel Xeon).", "relaxation of the lowest candidates by B3LYP-D4 in C-PCM water, in PySCF, 7 runs (26 atoms): 442 to 883 s each on 16 vCPUs (AMD EPYC, Intel Xeon).", "search by a learned potential (OrbMol-v2) plus a model of solvation, 5 runs (13 to 26 atoms): 159 to 2,271 s each on 16 vCPUs (AMD EPYC, Intel Xeon).", "vibrations by B3LYP-D4 in C-PCM water, in PySCF, 8 runs (26 atoms): 690 to 1,273 s each on 32 vCPUs (AMD EPYC, Intel Xeon).", "def2-TZVPD single points in PySCF, in four functionals in SMD water, and in ωB97M-V also in C-PCM and a vacuum, 18 runs (26 atoms): 703 to 1,527 s each on 8 vCPUs (AMD EPYC, Intel Xeon).", "relaxation of the lowest candidates by B3LYP-D4 in C-PCM water, in PySCF (13 atoms): 449 s on 8 vCPUs (AMD EPYC).", "vibrations by B3LYP-D4 in C-PCM water, in PySCF (13 atoms): 232 s on 16 vCPUs (AMD EPYC).", "relaxation of the lowest candidates by B3LYP-D4 in C-PCM water, in PySCF, 4 runs (2 to 13 atoms): 12 to 125 s each on 4 vCPUs (AMD EPYC).", "vibrations by B3LYP-D4 in C-PCM water, in PySCF, 4 runs (2 to 13 atoms): 7 to 176 s each on 4 vCPUs (AMD EPYC, Intel Xeon).", "search by a learned potential (OrbMol-v2) plus a model of solvation, 3 runs (2 to 8 atoms): 11 to 170 s each on 4 vCPUs (AMD EPYC).", "def2-TZVPD single points in PySCF, in four functionals in SMD water, and in ωB97M-V also in C-PCM and a vacuum, 5 runs (2 to 13 atoms): 11 to 359 s each on 4 vCPUs (AMD EPYC)."]}